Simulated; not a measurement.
{"formula": "Al2TiCl8", "space_group": "C2/c", "property": "Bader charges", "method": {"name": "r²SCAN+U+rVV10 (U = 1.4 eV on Ti), with Bader's analysis of the density", "program": "our DFT code", "known_error": "In our tests on over 100 crystals, our DFT code's and VASP's mean charges of an element differed by 0.01 e in the median, and by about 0.3 e at most, in perchlorates, where our DFT code's match a calculation with all the electrons."}, "notes": ["A Bader charge is not an oxidation state: in a salt it's usually smaller, and in an alloy it also counts how the atoms share the space.", "Our own script averages the atoms' charges, and gives any maximum of the density on a bond between two like atoms of a non-metal or metalloid to those atoms.", "The remaining notes are on the crystal's structure and ground state.", "In our tests on five chlorides and bromides, the gap in r²SCAN with a U was up to 1.5 eV too narrow.", "r²SCAN+U+rVV10 can choose the wrong magnetic order, or give one to a crystal that really has none."], "values": {"mean_charges_e": {"Al": 2.45, "Ti": 1.55, "Cl": -0.81}, "mean_basin_volumes_Å3": {"Al": 4.6, "Ti": 12.1, "Cl": 32.4}}, "structure": {"cell": {"a": 17.004, "b": 7.495, "c": 11.8, "beta": 131.48}, "sites": [["Al", "8f", 0.0924, 0.2427, 0.0364], ["Ti", "4e", 0, 0.4875, 0.25], ["Cl", "8f", 0.0663, 0.2611, 0.6825], ["Cl", "8f", 0.0893, 0.2418, 0.2176], ["Cl", "8f", 0.1592, 0.4891, 0.0347], ["Cl", "8f", 0.1697, 0.0133, 0.0525]], "relaxed_in": "r²SCAN+U+rVV10 (U = 1.4 eV on Ti)", "starting_structure": "a measured one from the Crystallography Open Database"}, "ground_state": {"method": "r²SCAN+U+rVV10", "program": "our DFT code", "energy_above_hull_meV_per_atom": 21, "magnetic_order": "antiferromagnetic"}, "run_times": {"this_property": ["Our DFT code, r²SCAN+U+rVV10 single point with Bader charges (22 atoms, 75 k-points, spin-polarised): 91 s on 16 vCPUs (AMD EPYC)."]}}